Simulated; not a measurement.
{"formula": "MgSeO3", "space_group": "Pnma", "property": "Seebeck coefficient against doping and temperature", "of": {"carriers": "holes"}, "method": {"name": "Boltzmann equation at a constant relaxation time, on HSE06's bands with spin–orbit coupling, as our own script fitted them to its levels and r²SCAN's", "program": "The DFT code and BoltzTraP2 26.3.1"}, "notes": ["BoltzTraP2 interpolated the bands from 171 k-points that symmetry leaves distinct, and misses further points near the edges by about 1 meV.", "Each mass is that of one parabolic band with as many holes and the same conductivity or Seebeck coefficient.", "The values without an axis are for grains of all orientations side by side.", "While one sign of carrier conducts, the coefficient depends on how the relaxation time changes with energy, and not on its length. The second set of values has scattering in proportion to the density of states, which in doped crystals missed measurements by more, nearly always falling short, and sometimes had the wrong sign.", "Doping only moves the Fermi level in the static crystal's bands, which is crude at 10²¹ per cm³. Phonon drag and polarons are left out, and whether the crystal can be so doped or so heated isn't calculated.", "The remaining notes are on the crystal's structure and ground state.", "A real form can lie above another if it is made at high pressure or temperature. DFT can also misrank two forms, as r²SCAN puts rutile above anatase, and hcp Co above bcc.", "The gap in r²SCAN is typically 20 to 30% too narrow, by our tests."], "caution": "Some of these results are doubtful; see the notes after them.", "values": {"net_doping_per_cm3": [1e+18, 1e+19, 1e+20, 1e+21], "seebeck_coefficient_microvolt_per_K": {"300 K": [661, 463, 270, 101], "600 K": [745, 547, 349, 160], "900 K": [788, 589, 391, 197]}, "seebeck_coefficient_with_scattering_by_density_of_states_microvolt_per_K": {"300 K": [603, 406, 216, 78], "600 K": [702, 504, 308, 129], "900 K": [748, 550, 353, 162]}, "seebeck_coefficient_by_axis_microvolt_per_K": {"a": {"300 K": [671, 473, 279, 108], "600 K": [753, 555, 357, 166], "900 K": [793, 594, 396, 201]}, "b": {"300 K": [620, 422, 227, 62], "600 K": [699, 501, 304, 121], "900 K": [753, 555, 358, 172]}, "c": {"300 K": [664, 467, 272, 102], "600 K": [746, 548, 350, 160], "900 K": [788, 590, 392, 197]}}, "conductivity_over_relaxation_time_1e18_per_ohm_m_s": {"300 K": [0.012, 0.12, 1.2, 11], "600 K": [0.011, 0.11, 1.1, 10], "900 K": [0.0096, 0.096, 0.95, 9.0]}, "conductivity_over_relaxation_time_by_axis_1e18_per_ohm_m_s": {"a": {"300 K": [0.016, 0.16, 1.6, 16], "600 K": [0.015, 0.15, 1.5, 15], "900 K": [0.014, 0.14, 1.4, 14]}, "b": {"300 K": [0.005, 0.049, 0.46, 2.7], "600 K": [0.0031, 0.03, 0.29, 2.2], "900 K": [0.0022, 0.022, 0.22, 1.8]}, "c": {"300 K": [0.015, 0.15, 1.5, 14], "600 K": [0.014, 0.14, 1.4, 13], "900 K": [0.012, 0.12, 1.2, 12]}}, "fermi_level_below_the_valence_band_top_eV": {"300 K": [-0.13, -0.07, -0.01, 0.08], "600 K": [-0.33, -0.21, -0.08, 0.06], "900 K": [-0.54, -0.36, -0.18, 0.02]}, "conductivity_mass_in_electron_masses": {"300 K": [2.3, 2.3, 2.4, 2.6], "600 K": [2.6, 2.6, 2.6, 2.8], "900 K": [2.9, 2.9, 3.0, 3.1]}, "seebeck_mass_in_electron_masses": {"300 K": [3.7, 3.7, 3.7, 3.7], "600 K": [3.5, 3.5, 3.5, 3.4], "900 K": [3.3, 3.3, 3.2, 3.1]}, "highest_power_factor_over_relaxation_time_1e10_W_per_m_K2_s": {"300 K": 12, "600 K": 26, "900 K": 35}, "doping_at_that_power_factor_per_cm3": {"300 K": 5e+20, "600 K": 9e+20, "900 K": 1e+21}, "seebeck_coefficient_at_that_power_factor_microvolt_per_K": {"300 K": 147, "600 K": 166, "900 K": 197}, "gap_of_these_bands_eV": 5.6}, "structure": {"cell": {"a": 5.933, "b": 7.663, "c": 5.004}, "sites": [["Mg", "4a", 0, 0, 0], ["Se", "4c", 0.0224, 0.25, 0.4819], ["O", "4c", 0.0691, 0.25, 0.8208], ["O", "8d", 0.1825, 0.0787, 0.3619]], "relaxed_in": "r²SCAN", "starting_structure": "a calculated one from the Materials Project"}, "ground_state": {"method": "r²SCAN", "program": "dft", "energy_above_hull_meV_per_atom": 37, "magnetic_order": "none"}, "notes_on_the_results": {"notes": ["The bands are r²SCAN's, corrected by a fit to HSE06's own levels at 40 k-points. Near the edges the fit misses a point that is left out of it by about 2 meV, on average.", "The bands have a gap of 5.60 eV, against a gap of 4.65 eV in r²SCAN with spin–orbit coupling.", "Within 0.3 eV of their top, the valence bands have maxima at the zone-boundary point k = (0, 0.5, 0) (one valley, shared by 2 bands). Here k is in the reciprocal axes of the conventional cell. Valleys with a barrier of under 15 meV between them count as one.", "The highest power factor is sought among the dopings of 10¹⁷ to 10²¹ per cm³ that give the coefficient the carriers' own sign, and leave the Fermi level within 0.5 eV of the gap. At 900 K it is still rising at one of those limits.", "The remaining notes are on the crystal's structure and ground state.", "The crystal lies 37 meV per atom above another structure of this formula, one built by analogy with a form of NiSeO₃, in space group C2/c."], "on_the_method": {"known_error": "In our only tests with gaps over 1 eV in r²SCAN, on three oxides and TiCoSb, whose gaps reach 2.2 eV, it fell short of all 14 measured coefficients, typically by a third."}}, "run_times": {"this_property": ["r²SCAN+SOC single point with band energies, 6 runs (20 atoms, 54 k-points): from 13 s (bands at 5 k-points) to 38 s (bands at 69 k-points) on 16 vCPUs (AMD EPYC), summing to 2.4 min.", "Gaussian-process model of a hybrid's correction to the bands, 3 runs: 1 to 2 s each on 4 vCPUs (AMD EPYC), summing to 5 s.", "HSE06+SOC single point with band energies, 4 runs (20 atoms, 24 k-points, light settings): from 86 s to 2.8 min (both of those: bands at 6 k-points) on 32 vCPUs (AMD EPYC), summing to 7.8 min.", "BoltzTraP2, band interpolation and Boltzmann transport (20 atoms, 12 bands, 171 irreducible k-points): 5 s on 4 vCPUs (AMD EPYC).", "BoltzTraP2, band interpolation and search for valleys (20 atoms, 12 bands, 171 irreducible k-points): 3 s on 4 vCPUs (AMD EPYC).", "Together these used 4.8 vCPU-hours."]}}